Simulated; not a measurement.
{"formula": "YNiSi3", "space_group": "Cmmm", "property": "Seebeck coefficient against doping and temperature", "of": {"carriers": "holes"}, "method": {"name": "Boltzmann equation at a constant relaxation time, on r²SCAN's bands with spin–orbit coupling", "program": "The DFT code and BoltzTraP2 26.3.1", "known_error": "In our tests on six undoped semimetals at 300 K, it had the wrong sign in four, and missed the measured coefficients by 9 to 177 μV/K. In later tests with the DFT code on ScAs and WSi₂, whose bands overlap by over 1 eV, it had the right signs, and missed their small coefficients by up to 7 μV/K. Our only test on a doped crystal whose bands overlap by over 0.1 eV in r²SCAN was Cu₃SbSe₄, which is really a semiconductor, and there it missed measured coefficients by up to 340 μV/K."}, "notes": ["Each mass is that of one parabolic band with as many holes and the same conductivity or Seebeck coefficient. Those are of the holes alone, and count the undoped crystal's own among them. The Seebeck mass is null where no such band was found.", "The values without an axis are for grains of all orientations side by side.", "While one sign of carrier conducts, the coefficient depends on how the relaxation time changes with energy, and not on its length. The second set of values has scattering in proportion to the density of states, which in doped crystals missed measurements by more, nearly always falling short, and sometimes had the wrong sign. Among undoped semimetals it had the measured sign in CoSi, NbP, NbAs, TaAs and ScAs, but on r²SCAN's bands not in Fe₂VAl.", "Doping only moves the Fermi level in the static crystal's bands, which is crude at 10²¹ per cm³. Phonon drag and polarons are left out, and whether the crystal can be so doped or so heated isn't calculated."], "caution": "Some of these results are doubtful; see the notes after them.", "values": {"seebeck_coefficient_microvolt_per_K": null}, "structure": {"cell": {"a": 3.925, "b": 20.932, "c": 3.955}, "sites": [["Y", "4i", 0, 0.1687, 0], ["Ni", "4j", 0, 0.3902, 0.5], ["Si", "4i", 0, 0.4438, 0], ["Si", "4j", 0, 0.0562, 0.5], ["Si", "4j", 0, 0.2824, 0.5]], "relaxed_in": "r²SCAN", "starting_structure": "a calculated one from the Materials Project"}, "ground_state": {"method": "r²SCAN", "program": "dft", "energy_above_hull_meV_per_atom": 0, "magnetic_order": "none"}, "notes_on_the_results": {"notes": ["The interpolation misses further points by about 18 meV, which is more than our check allows. So the figures are only a guide, and aren't counted as this crystal's values.", "The undoped crystal's own electrons and holes change the coefficient by 10 μV/K or more up to 10²¹ per cm³ at 300 K, up to 10²¹ at 600 K and up to 10²¹ at 900 K, and the second set's often at heavier doping and lower temperature too. Those values hang on the overlap, and on giving electrons and holes the same relaxation time.", "The bands have an overlap of 2.33 eV, against an overlap of 2.25 eV without spin–orbit coupling. A narrow gap or an overlap can change much with the method, and these results with it.", "Within 0.3 eV of their top, the valence bands have maxima at a point near k = (0.23, 0, 0.05) (4 valleys), at a point near k = (0.1, 1, 0.21) (4 valleys, 0.10 eV lower) and at a point near k = (0, 1, 0.17) (2 valleys, 0.20 eV lower). Here k is in the reciprocal axes of the conventional cell. Valleys with a barrier of under 15 meV between them count as one.", "BoltzTraP2 interpolated the bands from 830 k-points that symmetry leaves distinct, and misses further points in and around the overlap by about 18 meV.", "If the real crystal has a gap, even HSE06 may leave it too narrow or closed, since the structure was relaxed without one, which can move the bonds that set it.", "The undoped values hang on the overlap, and the coefficient above all on the assumption that electrons and holes have the same relaxation time. At 300, 600 and 900 K the two sets disagree even in its sign, so the bands alone don't settle it.", "The highest power factor is sought among the dopings of 10¹⁷ to 10²¹ per cm³ that give the coefficient the carriers' own sign, and leave the Fermi level within 0.5 eV of the overlap. At 300, 600 and 900 K it is still rising at one of those limits. At 300, 600 and 900 K its coefficient is under 100 μV/K in size, so the carriers' own conduction of heat would leave a poor thermoelectric."]}, "run_times": {"this_property": ["r²SCAN+SOC single point with band energies, 4 runs (10 atoms, 432 k-points): from 22 s (bands at 60 k-points) to 47 s (bands at 265 k-points) on 16 vCPUs (AMD EPYC), summing to 2.6 min.", "BoltzTraP2, band interpolation and Boltzmann transport (10 atoms, 15 bands, 830 irreducible k-points): 29 s on 4 vCPUs (AMD EPYC).", "BoltzTraP2, band interpolation and search for valleys (10 atoms, 15 bands, 830 irreducible k-points): 22 s on 4 vCPUs (AMD EPYC).", "Together these used 45 vCPU-minutes."]}}